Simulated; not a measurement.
{"formula": "SrAuGe", "space_group": "Pmmm", "property": "Mössbauer parameters", "of": {"nucleus": "197Au"}, "method": {"name": "r²SCAN", "program": "dft", "known_error": "Those of linear gold(I) were 11 to 38% too small, and those of square-planar gold(III) up to 1.9 mm/s off, most of all where the measured one is near zero."}, "notes": ["Spin–orbit coupling is left out, which can move the gradients at and beside Au. In our tests it moved some heavy elements' by next to nothing, and Bi's in Bi₂Se₃ by over half.", "The line was fitted to shifts from −1.47 to +2.45 mm/s, so one outside that range may be further off."], "caution": "The crystal's structure or ground state is in some doubt; see the notes after the results.", "structure": {"cell": {"a": 4.374, "b": 4.452, "c": 7.778}, "sites": [["Sr", "1a", 0, 0, 0], ["Sr", "1g", 0, 0.5, 0.5], ["Au", "2s", 0.5, 0, 0.3222], ["Ge", "2t", 0.5, 0.5, 0.1583]], "relaxed_in": "r²SCAN", "starting_structure": "a calculated one from the Alexandria database"}, "values": {"sites": {"Au": {"isomer_shift_mm_per_s": null, "quadrupole_splitting_mm_per_s": 4.7, "Vzz_1e21_V_per_m2": 44.0, "asymmetry": 0.22, "Vzz_axis": "along a"}}}, "ground_state": {"method": "r²SCAN", "program": "dft", "energy_above_hull_meV_per_atom": 30, "magnetic_order": "none"}, "notes_on_the_results": {"notes": ["The parameters are for atoms at rest. Velocities are for the γ ray of 77.3 keV. The splitting has the sign of eQVzz, for the ground level's tabulated quadrupole moment Q of +547 mb (Stone, IAEA, INDC(NDS)-0833, 2021).", "At Au the isomer shift comes out as +4.47 mm/s.", "By Löwdin's projections in the DFT code, Au's d orbitals hold 9.64 electrons, and dxy + dx²−y² − (dxz + dyz)/2 − dz² is −0.05, with z along the axis of Vzz. These counts move charge from anions to cations, so they compare only between sites with like neighbours, and to about 0.03 electron. A positive imbalance makes Vzz more positive, but uneven p orbitals, which aren't counted, often outweigh it.", "The isomer shift is against a source in Pt, from the density at the nucleus by a straight line that is fitted to the measured shifts of 12 sites. It misses those by nearly a fifth of their range, so the shift isn't given as a value.", "The remaining notes are on the crystal's structure and ground state.", "The crystal lies 30 meV per atom above another structure of this formula, one from our own calculations in space group Imm2."]}, "run_times": {"this_property": ["r²SCAN single point with electric field gradients (6 atoms, 2,592 k-points): 1.9 min on 4 vCPUs (Intel Xeon).", "r²SCAN single point with electric field gradients on a coarser k-mesh as a check (6 atoms, 1,200 k-points): 41 s on 4 vCPUs (Intel Xeon).", "r²SCAN single point (6 atoms, 630 k-points): 38 s on 4 vCPUs (Intel Xeon).", "Together these used 13 vCPU-minutes."]}}